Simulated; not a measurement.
{"material": "amorphous B₅₈Ge₁₈Si₁₈Zn₆ oxide", "nominal_atomic_percent": {"B": 21.89, "Ge": 6.79, "O": 62.26, "Si": 6.79, "Zn": 2.26}, "how_its_cells_were_made": "The learned potential PET-MAD-S 1.6 cooled 6 melts of about 100 atoms (starting temperature 2900 to 3400 K) at 81 to 93 K/ps, with its pressure corrected to DFT's, to 45% of their starting temperature, and then to 300 K in a few ps. VASP, in r²SCAN+rVV10 without spin, then relaxed each glass's atoms and volume at 0 K. Springs kept the hot anions from pairing. So fast a quench leaves more disorder than a real glass has, and the composition may really crystallise or unmix.", "cell": "Number 1 of 6. One cell's values scatter about the glass's.", "atoms_in_the_cell": {"B": 22, "Ge": 7, "O": 63, "Si": 7, "Zn": 2}, "structure": {"method": "A learned potential's quench, last relaxed in r²SCAN+rVV10 by our DFT code.", "cubic_cell_side_angstrom": 11.221, "positions_angstrom": {"B": [[10.28, 0.32, 2.96], [6.39, 6.94, 9.11], [4.63, 10.7, 5.22], [5.38, 1.83, 7.95], [6.23, 4.74, 10.11], [1.82, 4.25, 6.67], [7.65, 2.15, 9.1], [5.63, 9.22, 8.75], [2.05, 10.55, 6.03], [8.34, 3.64, 10.79], [3.76, 2.04, 3.27], [7.45, 3.83, 5.2], [4.02, 7.07, 4.29], [1.7, 4.71, 9.02], [4.16, 11.13, 8.73], [9.01, 8.9, 7.05], [0.27, 0.89, 10.82], [5.04, 0.39, 1.84], [6.09, 5.74, 4.33], [1.55, 4.57, 4.15], [10.52, 6.77, 3.6], [6.48, 9.52, 4.07]], "Ge": [[10.15, 10.02, 0.55], [11.19, 3.71, 10.86], [8.13, 8.85, 9.62], [5.79, 7.34, 2.32], [1.52, 8.27, 4.45], [3.01, 0.53, 0.02], [2.12, 5.25, 1.49]], "O": [[1.85, 4.82, 5.44], [5.62, 7.9, 8.46], [3.66, 4.64, 0.96], [7.93, 2.38, 10.42], [8.64, 3.51, 5.8], [9.56, 3.9, 0.13], [4.14, 7.41, 2.96], [1.18, 1.3, 4.81], [0.92, 4.04, 1.06], [3.44, 2.18, 11.1], [4.81, 10.09, 8.1], [1.55, 0.22, 6.98], [7.46, 10.37, 4.44], [7.66, 7.19, 9.55], [2.17, 5.36, 3.23], [8.28, 0.88, 6.23], [2.78, 4.32, 9.74], [0.11, 7.25, 4.63], [9.11, 9.47, 8.34], [11.16, 1.29, 2.51], [5.34, 3.75, 10.42], [5.4, 2.73, 6.9], [9.86, 10.49, 2.2], [1.52, 8.78, 2.76], [0.65, 3.6, 3.77], [5.01, 6.31, 4.93], [2.97, 7.5, 5.03], [10.64, 1.95, 6.7], [8.6, 2.55, 8.21], [0.42, 4.75, 9.54], [1.82, 6.84, 0.85], [3.96, 2.63, 4.51], [6.46, 1.58, 8.75], [8.48, 7.69, 6.88], [5.2, 9.63, 4.57], [4.85, 1.47, 2.69], [10.86, 6.98, 2.27], [7.07, 5.16, 5.18], [1.86, 5.1, 7.72], [3.34, 10.63, 5.6], [1.2, 9.6, 5.54], [3.91, 11.0, 1.28], [9.79, 0.42, 4.22], [5.8, 5.74, 9.29], [4.23, 1.16, 8.21], [6.61, 2.9, 4.66], [2.51, 2.02, 2.69], [6.8, 8.49, 3.24], [1.31, 0.25, 0.22], [0.38, 2.13, 10.26], [5.38, 0.61, 5.42], [10.31, 0.2, 10.75], [7.51, 4.7, 10.57], [6.55, 9.73, 9.68], [9.44, 9.71, 6.02], [6.37, 5.8, 3.0], [6.26, 11.14, 1.62], [3.44, 10.81, 9.83], [0.17, 8.82, 0.44], [8.63, 9.29, 0.02], [5.95, 7.78, 0.69], [9.4, 6.11, 3.89], [1.8, 2.9, 6.89]], "Si": [[5.31, 2.21, 5.35], [0.97, 1.61, 6.38], [3.79, 3.72, 10.84], [0.81, 7.88, 1.59], [8.73, 10.92, 5.21], [9.06, 2.21, 6.7], [1.04, 2.08, 3.41]], "Zn": [[8.69, 6.61, 5.46], [6.43, 9.6, 0.66]]}}, "density": {"method": "The volume that VASP's r²SCAN+rVV10 gave after the learned potential's quench.", "known_error": "It was 4% from the measured density (root mean square) in 45 oxide glasses and dense films.", "g_per_cm3": 2.45}, "thermal_conductivity": {"method": "Calculated by the harmonic theory of Allen and Feldman, in r²SCAN+rVV10 without spin, by our plane-wave PAW DFT code. That relaxed the cell's atoms again at its volume, to 0.003 eV/Å, and found its force constants by perturbation theory, at 500 eV and Γ. They were interpolated to 4×4×4 wavevectors, with the long-ranged forces of the Born charges. A mode's diffusivity sums its couplings to the others by the heat flux, and we gave that sum's delta function a Gaussian's standard deviation of 1.7 meV, which is four spacings of the lower half of the modes. The modes have Bose–Einstein statistics, and the structure is frozen at every temperature. Anharmonicity, the long free paths of sound waves, any electrons' heat and a film's interfaces are left out.", "known_error": "It usually reads low, and it failed its check on films. For about 55 bulk oxide glasses at room temperature, it gave a median 0.8 of the measured value, and 0.65 to 1.1 for eight in ten. About a quarter of those were measured as diffusivities, which we multiplied by our own heat capacities. For 19 oxide and nitride films the median was 0.8 too, but that range was 0.5 to 1.6, and it predicted the changes between one laboratory's films no better than assuming none. In–Zn and In–Ga–Zn oxides read 0.45 to 0.75, and no oxide of Hf or Zr could be checked. Other temperatures are nearly unchecked, and the cold values can be much lower still, as Si₃N₄'s was at 100 K.", "at_300_k_w_per_m_k": 0.485, "along_x_y_and_z_at_300_k_w_per_m_k": [0.589, 0.448, 0.419], "by_temperature_w_per_m_k": {"100 K": 0.296, "150 K": 0.368, "200 K": 0.417, "250 K": 0.455, "300 K": 0.485, "400 K": 0.534, "500 K": 0.57, "600 K": 0.597}}, "dielectric_response": {"method": "Perturbation theory in r²SCAN+rVV10 by our DFT code, on a shifted 2×2×2 mesh, with the ions' part from the harmonic modes at Γ. One soft mode can dominate that part in a cell.", "known_error": "These weren't themselves checked against measurements. In 356 oxide cells both constants were a median 2% above those of a method in VASP, whose static constant erred by about 25% against measured oxides. That one was 1.6 to 1.8 times too high for five of nine films with much La or Zr, and only 0.4 to 0.6 of the four highest measured constants, those of Nb₂O₅, SrTa₂O₆, LaLuO₃ and a bismuth borate.", "electronic_dielectric_constant": 2.26, "static_dielectric_constant": 4.2, "mean_born_charges_e": {"B": 2.2, "Ge": 3.16, "O": -1.54, "Si": 3.27, "Zn": 1.85}}, "run_times": ["r²SCAN+rVV10 relaxation, perturbation theory with a field and Allen–Feldman sums in our DFT code (101 atoms): 555 s on 16 vCPUs (AMD EPYC)."]}